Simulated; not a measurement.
{"formula": "Mg4ZrN4", "space_group": "P-1", "property": "point defect", "of": {"defect": "N vacancy", "site": ["N", "2i", 0.0219, 0.3168, 0.8826]}, "method": {"name": "r²SCAN supercell at one k-point, searched from several starting structures in PBEsol, corrected for its size, and set against HSE06's band edges", "program": "VASP 6.6.1, with our DFT code for the band edges and the permittivity, and pydefect 0.10.1 for the correction", "known_error": "Seven anion vacancies' levels were 0.6 eV from measured ones on average; formation energies were 0.5 eV off for Schottky and Frenkel pairs, nearly all in halides, and a like calculation of neutral oxygen vacancies was 0.8 eV off."}, "notes": ["Aligned by the mean electrostatic potential, HSE06's valence-band top lies 0.59 eV below r²SCAN's, and its conduction-band bottom 0.04 eV below r²SCAN's, whose gap is 1.85 eV with the supercell's settings. Unless it is said below, a deep level stays put while those edges move, so its depth changes by that edge's shift.", "The remaining notes are on the crystal's structure and ground state.", "The gap in r²SCAN is typically 20 to 30% too narrow, by our tests."], "caution": "Some of these results are doubtful; see the notes after them.", "structure": {"cell": {"a": 5.596, "b": 5.639, "c": 8.385, "alpha": 70.53, "beta": 81.18, "gamma": 67.37}, "sites": [["Mg", "2i", 0.2175, 0.3341, 0.2824], ["Mg", "2i", 0.2402, 0.5535, 0.9287], ["Mg", "2i", 0.2445, 0.9963, 0.0808], ["Mg", "2i", 0.2572, 0.7359, 0.5003], ["Zr", "2i", 0.2306, 0.1092, 0.7172], ["N", "2i", 0.0056, 0.0846, 0.3043], ["N", "2i", 0.0219, 0.3168, 0.8826], ["N", "2i", 0.3465, 0.3388, 0.4947], ["N", "2i", 0.4952, 0.8009, 0.8993]], "relaxed_in": "r²SCAN", "starting_structure": "a calculated one from the Materials Project"}, "values": {"host_band_gap_eV": 2.41, "stable_charges": [3, 2, 1, 0], "further_charges_may_be_stable": true, "transition_levels": [{"charges": "+3/+2", "above_valence_band_eV": 1.14, "below_conduction_band_eV": 1.27}, {"charges": "+2/+1", "above_valence_band_eV": 1.26, "below_conduction_band_eV": 1.15}, {"charges": "+1/0", "above_valence_band_eV": 2.38, "below_conduction_band_eV": 0.03, "kind": "shallow donor"}], "formation_energy_with_fermi_level_at_valence_band_top_eV": {"+3": -3.47, "+2": -2.33, "+1": -1.07, "0": 1.31}, "formation_energy_with_fermi_level_in_mid_gap_eV": 0.08, "growth_for_these_energies": {"favours_the_defect": "most", "chemical_potentials_from_elements_at_0_K_eV": {"N": -2.31}, "in_equilibrium_with": ["the phases into which the crystal would decompose, in its place", "elemental Mg", "solid Mg₃N₂ from the Materials Project"]}, "opposite_growth": {"chemical_potentials_from_elements_at_0_K_eV": {"N": -1.03}, "in_equilibrium_with": ["the phases into which the crystal would decompose, in its place", "N₂ gas at 1000 K and 1 bar"], "adds_to_formation_energy_eV": 1.28}, "unpaired_electrons": {"+3": 0, "+2": 1, "+1": 0}, "capture_of_a_carrier": {"charge_before": 1, "captures": "hole", "zero_phonon_line_eV": 1.26, "relaxation_energy_eV": 0.69, "mean_phonon_energy_meV": 44, "huang_rhys_factor": null, "classical_barrier_to_nonradiative_capture_eV": 0.12, "emission_peak_if_radiative_eV": 0.57, "emission_width_at_300_K_eV": 0.5}}, "ground_state": {"method": "r²SCAN", "program": "our DFT code", "energy_above_hull_meV_per_atom": 115, "magnetic_order": "none"}, "notes_on_the_results": {"notes": ["Charges from +3 to +1 were calculated, in a supercell of 72 atoms whose images lie 10.4 Å apart. There, at one mean-value k-point, away from Γ, VASP relaxed eight defect structures with PBEsol, and then, with r²SCAN, the best at each charge that the defect held. A relaxation stops, often at its first step in the second functional, once it is predicted to gain under 4 meV more in the first or 8 meV in the second, and that gain is counted. One that runs out of steps may have up to 50 meV left. The size correction (after Kumagai and Oba) uses a static permittivity of 12.3 to 16.7 by axis. Of three sites it is on the one that is lowest at a charge of +3, by 0.06 and 0.90 eV in PBEsol. Its other charges were started only there, and on another site its levels may differ. Of the four sites that N has, only three were calculated.", "The level (+1/0) is shallow: no supercell had that charge, and a hydrogen-like model with a calculated band mass of 0.38 free-electron masses binds it by roughly 0.026 eV.", "At a charge of +3, its nearest Zr (at first 2.05 Å away) moves about 0.85 Å outwards, and its 4 nearest Mg (at first 2.08 to 2.27 Å away) move about 0.25 Å outwards. At a charge of +2, with one unpaired electron, its nearest Zr (at first 2.05 Å away) moves about 0.7 Å outwards, and its 4 nearest Mg (at first 2.08 to 2.27 Å away) move about 0.1 Å outwards. At a charge of +1, its nearest Zr (at first 2.05 Å away) moves by under 0.05 Å on average, and its 4 nearest Mg (at first 2.08 to 2.27 Å away) move about 0.1 Å outwards.", "These energies put the crystal 115 meV per atom above its competing phases of other formulas, so it is taken as level with them, which narrows the chemical potentials' range or fixes them.", "At a charge of +1 the defect can capture a hole from the valence-band top, which frees 1.26 eV. The atoms then move, by 7.7 amu^½ Å in mass-weighted distance, and give 0.69 eV to phonons, so the emission peaks at 0.57 eV. Of that relaxation, 0.29 eV is the correction for the cell's size, mostly for the ions' polarisation beyond it. The motion and its forces are only those within the cell. By the forces that set off that motion, the phonons' mean energy is 44 meV, and so the Huang–Rhys factor is 16. That makes the band 0.41 eV wide at half its height in the cold, and 0.50 eV at 300 K. The two states' parabolas cross 0.12 eV up, which is the classical barrier to capture without light. Any error in HSE06's gap passes into these energies. Stiff modes rule the phonons' mean energy, and far softer ones the atoms' motion, so that Huang–Rhys factor can't be trusted. The hole is taken from its band's edge, though by this method it first traps itself in this crystal, by 0.36 eV, which would lower the zero-phonon line by as much. In our tests in GaN, this method's emission peaks were 0.15 to 0.9 eV too low.", "No run was made at a charge of 0, so a deeper state there isn't ruled out. No run was made at a negative charge, since the search stops where PBEsol shows no level of the defect's own for more electrons, so such a state isn't ruled out. No search was made for a distortion that traps its electron on the host's atoms, and one so light is taken to stay free.", "A separate search, for the crystal's doping limits, found this defect lower, with a formation energy at the valence-band top of −2.83 eV at a charge of +2 and −1.50 eV at +1, though perhaps on another site. So a stable charge or a level may be missing or wrong here.", "N₂ is taken as no richer than at 1000 K and 1 bar, and all else is at 0 K. With the Fermi level less than 1.17 eV above the valence-band top its energy is below zero, so it would form until it had pushed the Fermi level back. No growth is in equilibrium with so unstable a crystal. Its own atoms' chemical potentials are on average 0.12 eV higher than those that are used, and one element's may be many times that, which would shift the formation energies, but not the levels.", "The charge +2 is stable by only 0.06 eV, which is within this method's error, so it may not be stable at all. HSE06 often makes so wide a gap too narrow, by a few tenths of an eV or, in the widest, by over 2 eV, so levels may lie further from one edge or both than is given, and one just inside the true gap may be missed. The edges' error also passes into the formation energies of charged states, and of those with a shallow or localised carrier."]}, "run_times": {"this_property": ["Our DFT code, r²SCAN single point (18 atoms, 48 k-points): 8 s on 4 vCPUs (AMD EPYC 9R45).", "Our DFT code, HSE06 single point with band energies (18 atoms, 48 k-points, bands at 2 k-points): 1.9 min on 16 vCPUs (AMD EPYC).", "Our DFT code, r²SCAN single point with band energies (18 atoms, 90 k-points, bands at 4 k-points): 8 s on 16 vCPUs (AMD EPYC).", "Our DFT code, r²SCAN DFPT Γ-point phonons, permittivity and Born charges with their ground state (18 atoms, 75 k-points, further k-points of its own for the field's response): 71 s on 16 vCPUs (AMD EPYC).", "pydefect, finite-size charge corrections, 13 runs: 2 to 3 s each on 4 vCPUs, summing to 32 s.", "Its runs, timed or not, include those on the perfect crystal, and any on an element, but not those behind its hull of competing phases."]}}